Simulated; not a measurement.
{"formula": "Np(PO4)F", "space_group": "P2_1/c", "property": "dielectric response", "method": {"name": "r²SCAN finite displacements for the vibrations and the Born charges, by forces and Berry phases, and HSE06 perturbation theory for the electronic permittivity, at 0 K, in its magnetic order", "program": "dft", "known_error": "In our tests of this method on magnetic insulators in which HSE06 gave a value, most of them with a U, the electronic permittivity was typically 5% from the measured one (12 crystals, whose mean errors reached 10%), and the static one typically 7% (15, many measured at room temperature, whose mean errors reached 21%)."}, "notes": ["Perturbation theory here doesn't take r²SCAN with spin, so the electronic permittivity is HSE06's, on the same structure.", "The indices and the reflectance, at normal incidence, hold well below the gap and above the vibrations, and the polarisability is by Clausius and Mossotti's relation. A single permittivity is a mean over directions, and the single index and the reflectance follow from the mean electronic permittivity. The principal indices are listed lowest first, and the birefringence is their spread.", "Tensors have x along a and y in the plane of a and b, and a Born tensor is that of the atom at its site's listed position, with a row for each direction of the field. An element's sites are numbered in the structure's order.", "The listed frequencies are harmonic, at Γ and transverse, with each degenerate set given once. Stability away from Γ wasn't calculated.", "The values leave out spin–orbit coupling.", "The remaining notes are on the crystal's structure and ground state.", "A partly filled 5f shell has several states in r²SCAN, and a calculation can end in one that is up to 0.1 eV per atom above the lowest, with another gap and another ranking of the magnetic orders. An order of the 5f electrons can distort a crystal far more here than it really does: in our tests it strained a cubic one by 3.5%.", "The ground state's moments on neptunium are the spins alone, without the orbital moments that spin–orbit coupling brings. The real moments on neptunium, and their order, may be quite different, or they may vanish.", "r²SCAN puts the filled 5f levels of neptunium too high and the empty ones too low, so the real gap may be much wider than r²SCAN's, as it was by 1.5 to 2 eV in our tests of three dioxides.", "r²SCAN can choose the wrong magnetic order, or give one to a crystal that really has none."], "caution": "Some of these results are doubtful; see the notes after them.", "values": {"static_permittivity": 11.3, "electronic_permittivity": 3.22, "ionic_permittivity": 8.13, "refractive_index": 1.8, "principal_refractive_indices": [1.76, 1.782, 1.843], "birefringence": 0.083, "reflectance_below_the_gap": 0.081, "electronic_polarisability_Å3_per_formula_unit": 9.67, "static_permittivity_tensor": [[9.97, 0, -0.59], [0, 11.8, 0], [-0.59, 0, 12.3]], "electronic_permittivity_tensor": [[3.16, 0, -0.03], [0, 3.4, 0], [-0.03, 0, 3.11]], "born_charges_e": [{"site": "Np", "mean": 5.67, "tensor": [[5.5, -0.13, -0.23], [-0.06, 5.83, 0.2], [-0.1, 0.75, 5.67]]}, {"site": "P", "mean": 4.5, "tensor": [[4.0, 0.03, 0.03], [-0.09, 5.1, -0.29], [-0.09, -0.29, 4.4]]}, {"site": "O1", "mean": -2.27, "tensor": [[-3.48, -0.51, -0.2], [-0.58, -2.12, -0.5], [-0.11, -0.42, -1.19]]}, {"site": "O2", "mean": -2.09, "tensor": [[-1.01, -0.06, 0.1], [-0.03, -2.07, 1.15], [0.1, 1.31, -3.17]]}, {"site": "O3", "mean": -2.08, "tensor": [[-0.99, 0, 0.02], [0, -3.65, 1.06], [0.03, 1.07, -1.62]]}, {"site": "O4", "mean": -2.26, "tensor": [[-3.43, 0.52, 0.19], [0.51, -2.16, -0.5], [0.12, -0.42, -1.2]]}, {"site": "F", "mean": -1.47, "tensor": [[-0.6, 0.01, 0.09], [0.02, -0.92, -0.62], [0.06, -0.69, -2.89]]}], "infrared_active_frequencies_cm-1": [44, 78, 87, 96, 127, 151, 164, 173, 177, 184, 188, 211, 234, 235, 244, 272, 279, 280, 281, 334, 346, 377, 387, 441, 471, 518, 520, 561, 589, 606, 608, 915, 917, 980, 995, 1039, 1040, 1090, 1105], "permittivity_that_each_adds": [0.03, 0.0, 0.03, 0.04, 0.05, 1.62, 0.02, 0.9, 0.12, 0.45, 0.07, 0.03, 0.41, 1.29, 0.23, 0.13, 0.11, 0.0, 0.76, 0.65, 0.04, 0.0, 0.0, 0.04, 0.0, 0.04, 0.0, 0.02, 0.0, 0.01, 0.09, 0.35, 0.0, 0.06, 0.0, 0.27, 0.13, 0.11, 0.0], "other_optical_frequencies_cm-1": [55, 75, 86, 90, 96, 107, 117, 137, 144, 154, 161, 167, 178, 186, 211, 231, 245, 252, 281, 282, 286, 287, 333, 363, 375, 423, 433, 443, 542, 552, 564, 583, 597, 605, 947, 952, 991, 996, 1020, 1023, 1064, 1171], "highest_polar_longitudinal_frequency_cm-1": 1195}, "structure": {"cell": {"a": 6.959, "b": 6.319, "c": 8.659, "beta": 91.7}, "sites": [["Np", "4e", 0.2477, 0.1515, 0.4464], ["P", "4e", 0.2556, 0.6834, 0.6047], ["O", "4e", 0.0794, 0.6745, 0.0628], ["O", "4e", 0.2555, 0.6152, 0.7721], ["O", "4e", 0.2627, 0.0058, 0.9957], ["O", "4e", 0.4256, 0.6638, 0.0741], ["F", "4e", 0.2273, 0.1917, 0.7138]], "relaxed_in": "r²SCAN", "starting_structure": "a calculated one from the Materials Project"}, "ground_state": {"method": "r²SCAN", "program": "dft", "energy_above_hull_meV_per_atom": 0, "magnetic_order": "antiferromagnetic"}, "notes_on_the_results": {"notes": ["Of the 8.13 that the ions add to the mean permittivity, 1.62 comes from the vibration at 151 cm⁻¹ (kinetic energy 55% O, 26% Np and 14% P), 1.29 from that at 235 cm⁻¹ (41% O, 32% F and 19% Np) and 0.90 from that at 173 cm⁻¹ (56% O, 21% Np and 16% F). The polar vibrations' mean frequency, weighted by what each adds and taken over inverse squares, is 211 cm⁻¹. That leaves out those under 127 cm⁻¹, which together add only 0.10.", "The lowest optical vibration's kinetic energy is 73% Np and 16% O, and the highest one's 59% O and 40% P.", "Where the gap without exact exchange is narrow or closed, as it is here, HSE06's electronic permittivity can be far off.", "The structure's symmetry forbids piezoelectricity.", "For comparison, the crystal was relaxed again and calculated wholly in PBEsol, with a U of 4 eV on Np. Its volume there is 0.2% smaller. Its gap on the k-mesh is then 2.83 eV. That gives a mean electronic permittivity of 3.59 and a static one of 12.3, with the lowest vibration at 41 cm⁻¹. That relaxation, and any run in PBEsol with phonons or Berry phases, count in this record's times, but not in its values.", "The remaining notes are on the crystal's structure and ground state.", "The crystal's relaxation began in space group Pnma with 28 atoms in the primitive cell, and didn't keep that symmetry."]}, "run_times": {"this_property": ["r²SCAN finite-difference Γ-point phonons with their ground state (28 atoms, 48 k-points, spin-polarised): 93 min on 16 vCPUs (AMD EPYC).", "r²SCAN single point with Berry-phase polarisation, 43 runs (28 atoms, 100 k-points, spin-polarised): 4.2 to 12 min each on 16 vCPUs, summing to 5.0 h.", "HSE06 single point (28 atoms, 18 k-points, spin-polarised): 18 min on 16 vCPUs (AMD EPYC).", "HSE06 DFPT permittivity and Born charges with their ground state (28 atoms, 18 k-points, spin-polarised): 69 min on 32 vCPUs (Intel Xeon).", "PBEsol+U single point, with its SCF unconverged (56 atoms, 18 k-points, spin-polarised): 6.1 min on 16 vCPUs (AMD EPYC).", "PBEsol+U single point, 4 runs (spin-polarised): from 59 s to 6.9 min (both of those: 56 atoms, 18 k-points) on 16 vCPUs (AMD EPYC), summing to 14 min.", "PBEsol+U search for the lowest filling of the orbitals (56 atoms, 4 k-points, spin-polarised, light settings): 2.4 min on 16 vCPUs (AMD EPYC).", "PBEsol+U relaxation (56 atoms, 18 k-points, spin-polarised, 8 steps): 9.1 min on 16 vCPUs (AMD EPYC).", "PBEsol+U single point with band energies, 2 runs (28 atoms, 96 k-points, spin-polarised): 68 s (bands at 20 k-points) and 1.9 min (bands at 84 k-points) on 16 vCPUs (AMD EPYC).", "PBEsol+U DFPT Γ-point phonons, permittivity and Born charges with their ground state (28 atoms, 48 k-points, 192-point k-mesh for the field's response in a reduced basis, spin-polarised): 2.4 h on 16 vCPUs (Intel Xeon).", "Together these used 194 vCPU-hours."]}}